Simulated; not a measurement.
{"formula": "RbBe2MnCl8", "space_group": "P-1", "property": "magnetic ground state among collinear orders", "method": {"name": "r²SCAN+U+rVV10 (U = 1.7 eV on Mn)", "program": "dft", "known_error": "On oxides and halides with a U in our tests, it told rightly whether a magnet has a net moment or is an antiferromagnet in 158 of 184, missed measured ordered moments by 0.3 μB on average, and gave an order to 10 of 11 that really have none. Its competing phases and elements may have used any of our builds. Put on one zero, their energies agreed within 0.13 meV per atom in nine of ten, but about one magnetic run in fifty ended in another state."}, "notes": ["The moments are spins alone, and a site's is that within a sphere whose radius is about 0.4 of its atom's shortest bond.", "A label such as Cl4 counts that element's sites, in the structure's order.", "In our tests on five chlorides and bromides, the gap in r²SCAN with a U was up to 1.5 eV too narrow."], "caution": "Some of these results are doubtful; see the notes after them.", "values": {"magnetic_order": "ferromagnetic", "kind_of_order_is_decided_in_this_method": false, "net_moment_μB_per_formula_unit": 4.0, "magnetisation_T": 0.17, "site_moments_μB": {"Mn": 3.9, "Cl4": -0.04, "Cl1": -0.04}, "list_of_orders_from_another_structure_or_filling": [{"order": "parallel spins", "energy_meV_per_magnetic_atom": 0}, {"order": "spins opposed in none of the Mn–Mn pairs at 5.90 Å and all at 9.33 Å", "energy_meV_per_magnetic_atom": 0.3}, {"order": "spins opposed in half of the Mn–Mn pairs at 5.90 Å and none at 9.33 Å", "energy_meV_per_magnetic_atom": 1.4}, {"order": "spins opposed in all of the Mn–Mn pairs at 5.90 Å and none at 9.33 Å", "energy_meV_per_magnetic_atom": 3.8}]}, "structure": {"cell": {"a": 5.896, "b": 5.905, "c": 9.326, "alpha": 74.77, "beta": 72.48, "gamma": 61.49}, "sites": [["Rb", "1a", 0, 0, 0], ["Be", "2i", 0.23, 0.2396, 0.2639], ["Mn", "1h", 0.5, 0.5, 0.5], ["Cl", "2i", 0.1251, 0.4543, 0.6583], ["Cl", "2i", 0.2167, 0.8959, 0.3305], ["Cl", "2i", 0.3129, 0.3254, 0.0439], ["Cl", "2i", 0.4645, 0.7697, 0.6582]], "relaxed_in": "r²SCAN+U+rVV10 (U = 1.7 eV on Mn)", "starting_structure": "a calculated one from the Alexandria database"}, "ground_state": {"method": "r²SCAN+U+rVV10", "program": "dft", "energy_above_hull_meV_per_atom": 56}, "notes_on_the_results": {"notes": ["By their coarse meshes of k-points, the list's energies can be several meV off.", "The runs in the list of orders had another structure, spin state or filling of the orbitals than the ground state, so their energies don't measure the coupling of its spins.", "The crystal's relaxation moved far from the starting structure.", "The crystal's relaxation began in space group R-3 with 12 atoms in the primitive cell, and didn't keep that symmetry.", "The magnetic order is undecided, since the lowest states are too close to rank with confidence. One of them has opposed spins and no net moment, and the values are for another.", "This is the lowest state found from 15 collinear starts. The list's distances and energies, per Mn, are from rougher runs with fewer k-points, on one structure close to the final one. With the two compared states relaxed and with the full k-points, the best other state lies 0.3 meV per Mn higher. In the rougher runs, an opposed order at +3.8 meV per Mn has a gap in r²SCAN+U+rVV10 that is 0.13 eV wider than parallel spins'.", "The starting structure's symmetry leaves electrons in a partly filled degenerate level, so strains that split it were tried too, and led to this state.", "Parallel spins gain 102 meV per Mn on leaving the crystal's symmetry, under which the electrons share a degenerate level's orbitals equally. That comes from filling some of those orbitals rather than others, together with the distortion, and mostly from the filling if the atoms hardly move.", "The electrons with a U may settle in several states, and this is the lowest that a search found in this cell."]}}